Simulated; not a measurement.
{"formula": "Mg5(BO3)3F", "space_group": "Pnma", "property": "point defect", "of": {"defect": "interstitial H"}, "method": {"name": "r²SCAN supercell at one k-point, searched from several starting structures in PBEsol, corrected for its size, and set against HSE06's band edges", "program": "VASP 6.6.1, with our DFT code for the band edges and the permittivity, and pydefect 0.10.1 for the correction", "known_error": "Hydrogen's levels were 0.07 eV from measured ones on average in eight semiconductors, though in wide gaps it came out deep where a shallow state is also seen; formation energies were 0.5 eV off for Schottky and Frenkel pairs, nearly all in halides, and a like calculation of neutral oxygen vacancies was 0.8 eV off."}, "notes": ["Charges from +1 to −1 were calculated, in a supercell of 144 atoms whose images lie 9.1 Å apart. There, at one mean-value k-point, away from Γ, VASP relaxed eleven defect structures with PBEsol, and then, with r²SCAN, the best at each charge that the defect held. A relaxation stops, often at its first step in the second functional, once it is predicted to gain under 4 meV more in the first or 8 meV in the second, and that gain is counted. One that runs out of steps may have up to 50 meV left. The size correction (after Kumagai and Oba) uses a static permittivity of 6.5 to 7.2 by axis.", "Only its likeliest places were calculated, so a lower one may have been missed. Only the nearest neighbours are listed, so longer bonds may be left out. HSE06 often makes so wide a gap too narrow, by a few tenths of an eV or, in the widest, by over 2 eV, so levels may lie further from one edge or both than is given, and one just inside the true gap may be missed. The edges' error also passes into the formation energies of charged states, and of those with a shallow or localised carrier.", "The remaining notes are on the crystal's structure and ground state.", "The gap in r²SCAN is typically 20 to 30% too narrow, by our tests."], "values": {"host_band_gap_eV": 7.27, "stable_charges": [1, -1], "transition_levels": [{"charges": "+1/-1", "above_valence_band_eV": 4.11, "below_conduction_band_eV": 3.16}], "formation_energy_with_fermi_level_at_valence_band_top_eV": {"+1": -1.37, "-1": 6.86}, "formation_energy_with_fermi_level_in_mid_gap_eV": 2.27, "growth_for_these_energies": {"favours_the_defect": "most", "chemical_potentials_from_elements_at_0_K_eV": {"H": -0.71}, "in_equilibrium_with": ["H₂ gas at 1000 K and 1 bar"]}}, "structure": {"cell": {"a": 10.046, "b": 14.822, "c": 4.528}, "sites": [["Mg", "4c", 0.0808, 0.25, 0.0027], ["Mg", "8d", 0.1312, 0.0571, 0.4996], ["Mg", "8d", 0.1515, 0.6487, 0.4891], ["B", "4c", 0.2223, 0.25, 0.4538], ["B", "8d", 0.0743, 0.576, 0.0354], ["O", "4c", 0.2537, 0.25, 0.7486], ["O", "8d", 0.0079, 0.1352, 0.8112], ["O", "8d", 0.0542, 0.5546, 0.7431], ["O", "8d", 0.1845, 0.5455, 0.194], ["O", "8d", 0.2007, 0.171, 0.2975], ["F", "4c", 0.4427, 0.25, 0.1849]], "relaxed_in": "r²SCAN", "starting_structure": "a calculated one from the Materials Project"}, "ground_state": {"method": "r²SCAN", "program": "our DFT code", "energy_above_hull_meV_per_atom": 0, "magnetic_order": "none"}, "notes_on_the_results": {"notes": ["Aligned by the mean electrostatic potential, HSE06's valence-band top lies 0.90 eV below r²SCAN's, and its conduction-band bottom 0.21 eV above r²SCAN's, whose gap is 6.15 eV with the supercell's settings. Unless it is said below, a deep level stays put while those edges move, so its depth changes by that edge's shift.", "The level (+1/−1) takes more than one electron at once (negative U), and there the charge 0 lies 1.05 eV higher.", "At a charge of +1, it has 1 O at 0.99 Å. At a charge of −1, it has 1 B at 1.22 Å and 1 Mg at 1.90 Å.", "With the Fermi level at the valence-band top, the formation energy is 3.79 eV at a charge of 0. By these runs that charge is never stable.", "H₂ is taken as no richer than at 1000 K and 1 bar, and all else is at 0 K. Steam and hydrogen's other gaseous compounds are counted only as solids at 0 K, so in a crystal that hydrogen reduces easily the true formation energy is higher. With the Fermi level less than 1.37 eV above the valence-band top, or less than 0.41 eV below the conduction-band bottom, its energy is below zero, so it would form until it had pushed the Fermi level back."]}, "run_times": {"this_property": ["Our DFT code, r²SCAN single point (72 atoms, 16 k-points): 11 s on 16 vCPUs (AMD EPYC).", "Our DFT code, HSE06 single point with band energies (72 atoms, 8 k-points, bands at 1 k-point): 3.1 min on 32 vCPUs (AMD EPYC).", "Our DFT code, r²SCAN single point with band energies (72 atoms, 32 k-points, bands at 4 k-points): 20 s on 16 vCPUs (AMD EPYC).", "Our DFT code, r²SCAN DFPT Γ-point phonons, permittivity and Born charges with their ground state (72 atoms, 16 k-points, further k-points of its own for the field's response): 5.1 min on 16 vCPUs (AMD EPYC).", "pydefect, finite-size charge corrections, 11 runs: 2 to 4 s each on 4 vCPUs (AMD EPYC), summing to 33 s.", "Its runs, timed or not, include those on the perfect crystal, and any on an element, but not those behind its hull of competing phases."]}}